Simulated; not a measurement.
{"formula": "YFeBC", "space_group": "P4/nmm", "property": "electric field gradients and quadrupole couplings", "method": {"name": "r²SCAN", "program": "dft", "known_error": "In our tests on 74 crystals, none a known magnet or with a U, 83 quadrupole couplings lay typically 10% from the measured ones, but small ones can be far off, and in four salts with nearly degenerate d orbitals Fe's Mössbauer splittings were mostly 1.6 to 3 times too large."}, "notes": ["The gradients are for atoms at rest. Vzz is the tensor's principal value of largest size. A coupling is the size of eQVzz/h, for the isotope's tabulated quadrupole moment Q (Stone, IAEA, INDC(NDS)-0833, 2021).", "The gradients are those of the magnetic state, whose order, uneven filling of the orbitals or slight distortion can give a site a gradient or an asymmetry that the structure's symmetry forbids. Where it makes a site's atoms differ, the largest is given. An NQR line leaves out the hyperfine field of that order, which would split it.", "The remaining notes are on the crystal's structure and ground state.", "r²SCAN puts the magnetic metals Cr, Fe and Co too low in energy beside many of their compounds, so one that has been made can seem unstable, most of all where that element is among its competing phases.", "r²SCAN can give a metal moments that are too large, or that the real one lacks, and can choose the wrong order."], "caution": "Some of these results are doubtful; see the notes after them.", "structure": {"origin_choice": 2, "cell": {"a": 3.532, "c": 8.037}, "sites": [["Y", "2c", 0.25, 0.25, 0.34], ["Fe", "2a", 0.75, 0.25, 0], ["B", "2c", 0.25, 0.25, 0.827], ["C", "2c", 0.25, 0.25, 0.6446]], "relaxed_in": "r²SCAN", "starting_structure": "a calculated one from the Alexandria database"}, "values": {"sites": {"Y": {"Vzz_1e21_V_per_m2": 2.46, "asymmetry": 0.0}, "Fe": {"Vzz_1e21_V_per_m2": 2.87, "asymmetry": 0.0}, "B": {"Vzz_1e21_V_per_m2": -2.13, "asymmetry": 0.0, "Vzz_axis": "along c (towards a neighbouring C)", "isotope": "11B", "quadrupole_coupling_size_MHz": 2.09, "highest_NQR_line_MHz": 1.04}, "C": {"Vzz_1e21_V_per_m2": -2.93, "asymmetry": 0.0}}}, "ground_state": {"method": "r²SCAN", "program": "dft", "energy_above_hull_meV_per_atom": 61, "magnetic_order": "ferromagnetic", "kind_of_order_is_decided_in_this_method": false}, "notes_on_the_results": {"notes": ["By Löwdin's projections, B's p orbital along the axis of Vzz holds 1.02 electrons, and the two across it 0.84 each on average. These counts move charge from anions to cations, so they compare only between sites with like neighbours, and to about 0.03 electron. In our tests an imbalance of under 0.2 electron followed the gradient poorly.", "At Y, Fe and C, a coarser mesh of k-points may change the gradient by up to a quarter, or by 0.04 × 10²¹ V/m² where it is small.", "The remaining notes are on the crystal's structure and ground state.", "The magnetic order is undecided, since the lowest states are too close to rank with confidence."]}, "run_times": {"this_property": ["r²SCAN single point with electric field gradients, 2 runs (8 atoms, spin-polarised): 19 s (1,960 k-points) and 39 s (3,920 k-points) on 16 vCPUs (AMD EPYC).", "r²SCAN single point (8 atoms, 1,024 k-points, spin-polarised): 45 s on 4 vCPUs (AMD EPYC).", "Together these used 18 vCPU-minutes."]}}